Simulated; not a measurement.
{"formula": "La6Au2S", "space_group": "P2_1/c", "property": "orbital make-up of the electronic states", "method": {"name": "r²SCAN, with Löwdin's projections of the states", "program": "our DFT code", "known_error": "In our tests on 61 crystals, our DFT code and VASP agreed within 0.05 eV on a centre and 1 point on a share nine times in ten, but another choice of orbitals often changes a share by 10 to 60% of itself, and typically moves a centre by 0.1 eV, or by 0.3 for an early metal's d and 0.7 for a metal's p."}, "notes": ["Our DFT code projects the states on free atoms' orbitals, made orthogonal by Löwdin's method, and our own script averages over energy, so counts and shares are approximate.", "A shell's centre is the mean energy of the middle 80% of its filled states, over all its element's atoms, and its marks are the means around their 10% and 90% points. Its count includes its share of the bonds, so a formally empty shell has one too.", "Energies are from the Fermi level, and states are counted down to −12 eV, or −17 for La 5d and S 3p. A shell may have gaps between its marks, so its centre is a mean and needn't be a level. Weight in a distant band can pull a mark far out, and the centre too.", "Densities of states are of both spins, and are converged to about 5%, except beside narrow peaks and in dips. Those at the Fermi level are averaged over about 0.1 eV, so beside a steep edge they take in its tail.", "The rest of the states lies in shells that aren't named, such as most elements' outer s, or in no orbital, as between the atoms. Most metals' empty p shells aren't projected on, so their neighbours' counts and shares take in part of that weight.", "The d shell of La is wide enough to take in part of the neighbours' states, so its weight in the filled states and at the Fermi level can be too high.", "The f shell of La is empty in the free atom, so its count is mixed in from other states, and its weight in the filled states and at the Fermi level depends much on the projection.", "These states are calculated without spin–orbit coupling, which would split Au 5d."], "caution": "The crystal's structure or ground state is in some doubt; see the notes after the results.", "values": {"filled_shells": {"La 5d": {"electrons_per_atom": 2.2, "centre_eV": -1.54, "lower_mark_eV": -4.9, "upper_mark_eV": -0.2}, "La 4f": {"electrons_per_atom": 0.1, "centre_eV": -1.77, "lower_mark_eV": -5.0, "upper_mark_eV": -0.1}, "Au 5d": {"electrons_per_atom": 9.5, "centre_eV": -5.04, "lower_mark_eV": -5.2, "upper_mark_eV": -4.8}, "S 3p": {"electrons_per_atom": 4.4, "centre_eV": -4.54, "lower_mark_eV": -5.0, "upper_mark_eV": -3.7}}, "states_at_the_fermi_level_per_eV_per_atom": 0.94, "mean_states_per_eV_per_atom_in_ranges_from_the_fermi_level": {"−1.5 to 0 eV": 0.96, "−0.3 to 0 eV": 0.94, "0 to 0.3 eV": 0.94, "0 to 1.5 eV": 1.39}, "shares_at_the_fermi_level_percent": {"La 5d": 72, "La 4f": 8, "Au 5d": 2, "S 3p": 1, "the rest": 17}, "states_at_the_fermi_level_per_eV_per_atom_of_its_element": {"La 5d": 1.02, "La 4f": 0.12, "Au 5d": 0.064, "S 3p": 0.053}}, "structure": {"cell": {"a": 7.034, "b": 7.675, "c": 12.666, "beta": 121.26}, "sites": [["La", "4e", 0.0987, 0.0347, 0.2519], ["La", "4e", 0.2385, 0.6709, 0.0661], ["La", "4e", 0.404, 0.1908, 0.0707], ["Au", "4e", 0.3284, 0.1147, 0.7636], ["S", "2a", 0, 0, 0]], "relaxed_in": "r²SCAN", "starting_structure": "a calculated one from the Alexandria database"}, "ground_state": {"method": "r²SCAN", "program": "our DFT code", "energy_above_hull_meV_per_atom": 55, "magnetic_order": "ferromagnetic", "kind_of_order_is_decided_in_this_method": false}, "notes_on_the_results": {"notes": ["Within 1.5 eV of the Fermi level the density of states, per eV and atom and averaged over about 0.1 eV, is highest (2.59) at the upper end of that range. Within 1.5 eV of the Fermi level it is lowest (0.60) at the lower end of that range.", "The remaining notes are on the crystal's structure and ground state.", "The magnetic order is undecided, since a rougher run with opposed spins, which are slight within the atomic spheres, ended near or below parallel spins and wasn't followed up. DFT often gives a metal weak moments that the real one lacks, so this one's may not be real."]}, "run_times": {"this_property": ["Our DFT code, r²SCAN single point with density of states (18 atoms, 100 k-points, 540-point k-mesh for the density of states, spin-polarised): 15 min on 16 vCPUs (Intel Xeon)."]}}